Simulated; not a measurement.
{"formula": "Pd3Pt2Ga2", "space_group": "C2/m", "property": "optical response and colour of a metal", "method": {"name": "r²SCAN", "program": "dft", "known_error": "In our tests on 21 metals, its reflectance near 633 nm missed the measured one by 4 percentage points in the median, but by 19 to 28 in copper, TiN and AuAl₂, and in an earlier test by 38 in VN."}, "notes": ["The spectrum is that of independent particles, without local fields or spin–orbit coupling. The free electrons' damping isn't calculated, but taken as 0.1 eV. The transitions between bands are smeared by 0.1 eV, and their lifetimes, which would smooth peaks and dips, are left out.", "A reflectance is a flat surface's at normal incidence, and the colour is that of its mirror reflection in daylight. They and ε are means over polarisations. The film is free-standing and has that mean ε, and the sunlight is AM1.5G. The sphere is far smaller than the wavelength, and a value for a range is a mean over photon energy.", "The lowest plasmon is taken as the first energy at which ε₁ rises through zero with an ε₂ under 2, or under 5 if that zero is sharp."], "values": {"unscreened_plasma_energy_of_free_electrons_eV": 5.61, "least_unscreened_plasma_energy_over_polarisations_eV": 5.23, "polarisation_of_plasmon_and_onset": "in the direction in which the crystal conducts best", "lowest_plasmon_eV": null, "interband_onset_eV": null, "reflectance_percent": {"450 nm": 55, "550 nm": 60, "633 nm": 61, "650 nm": 61}, "permittivity_at_633_nm": {"ε1": -6.9, "ε2": 20}, "interband_ε2": {"0.5 eV": 54, "0.75 eV": 39, "1 eV": 31, "1.25 eV": 26, "1.5 eV": 23, "2 eV": 19, "3 eV": 10, "5 eV": 6.4}, "plasmonic_quality_−ε1/ε2_at_633_nm": 0.35, "colour_CIELAB": {"L*": 82, "a*": 0, "b*": 4, "C*": 4}, "sunlight_absorbed_by_an_opaque_piece_percent": 35, "daylight_through_a_10_nm_film_percent": 25, "width_of_hyperbolic_range_eV": 0.0, "absorption_of_a_small_sphere_in_water_um2_per_um3": {"400 to 700 nm": 19, "700 to 1350 nm": 5.0}, "mean_interband_ε2_from_800_to_2500_nm": 32}, "structure": {"cell": {"a": 8.351, "b": 3.978, "c": 6.495, "beta": 105.17}, "sites": [["Pd", "2a", 0, 0, 0], ["Pd", "4i", 0.1343, 0, 0.4325], ["Pt", "4i", 0.3977, 0, 0.244], ["Ga", "4i", 0.3028, 0, 0.826]], "relaxed_in": "r²SCAN", "starting_structure": "a calculated one from the Alexandria database"}, "ground_state": {"method": "r²SCAN", "program": "dft", "energy_above_hull_meV_per_atom": 47, "magnetic_order": "none"}, "notes_on_the_results": {"notes": ["The free electrons' plasma energy is 5.61 eV (6.2 at 5° from a, 5.4 along b and 5.2 nearly perpendicular to the ab plane). The plasmon is given for light polarised in the direction in which the crystal conducts best. That polarisation's ε₁ first rises through zero at 4.03 eV, but with an ε₂ of 7.0 that is too damped to count as a plasmon. That polarisation has no plasmon up to 24 eV.", "For light polarised in the direction in which the crystal conducts best, the ε₂ of the transitions between bands is already over 1 at 0.3 eV, the lowest energy that is looked at, so no onset is given.", "At 633 nm, depending on the polarisation, the reflectance runs from 60 to 62%, a contrast of 2 points.", "The absorption of a small sphere of it in water has no strong, clear peak between 0.5 and 5 eV, but rises to 57 μm² per μm³ by 5 eV. The sphere's plasmon needs ε₁ near −3.5 and a small ε₂.", "From 3.98 eV to 4.80 eV, ε₁ is negative for one polarisation and positive for another, and that is the widest of several such stretches. But to count as hyperbolic it has to be larger in size than ε₂ in both, and no such range is 0.05 eV wide. Within that stretch it comes nearest at 4.28 eV, where ε is −0.71 + 6.6i along b and 0.70 + 7.0i at 27° from a."]}, "run_times": {"this_property": ["r²SCAN single point with independent-particle optics (7 atoms, 576 k-points, 288-point k-mesh for the optics, 118 bands, k·p interpolation between the k-points): 2.1 min on 4 vCPUs (AMD EPYC)."]}}